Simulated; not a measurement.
{"formula": "Sr2ZrWO6", "space_group": "P-1", "property": "effective masses", "method": {"name": "r²SCAN+U without spin–orbit coupling or phonons, as the bare bands' conductivity masses, averaged over each edge's carriers at 300 K", "program": "The DFT code and BoltzTraP2 26.3.1"}, "notes": ["A carrier's mass is the harmonic mean over directions.", "The distance to the next band is the least at one k-point, among the states within 0.1 eV of the edge.", "Spin–orbit coupling on its heavy atoms can change the masses markedly.", "The moments are held in their order, which a real crystal may have lost at 300 K. Another order, even of nearly the same energy, can halve or double a heavy mass.", "These masses can depend strongly on the U, and with the same U two codes differed by a quarter in one of our tests. Real carriers in such a crystal may hop as small polarons, which are left out.", "The remaining notes are on the crystal's structure and ground state.", "The gap in r²SCAN+U may be too narrow, but a U on Mo or W can also open a gap in a crystal that is really a metal.", "The magnetic orders were compared without spin–orbit coupling, which is strong on W, and can change which is lowest.", "r²SCAN+U can choose the wrong magnetic order, or give one to a crystal that really has none."], "caution": "Some of these results are doubtful; see the notes after them.", "values": {"electron_mass_mₑ": 0.69, "electron_masses_by_direction_mₑ": {"at 3° from a": 0.46, "at 3° from b": 0.48, "normal to the ab plane": 18}, "electron_density_of_states_mass_mₑ": 1.2, "effective_density_of_conduction_states_at_300_K_per_cm3": 3.4e+19, "distance_to_the_next_conduction_band_of_its_spin_eV": 0.65, "hole_mass_mₑ": 4.3, "hole_masses_by_direction_mₑ": {"at 15° from the normal to the ab plane": 3.8, "at 17° from [1−10]": 3.8, "at 9° from [110]": 5.9}, "hole_density_of_states_mass_mₑ": 7.2, "effective_density_of_valence_states_at_300_K_per_cm3": 4.9e+20, "distance_to_the_next_valence_band_of_its_spin_eV": 0.02}, "structure": {"cell": {"a": 5.68, "b": 5.681, "c": 5.748, "alpha": 119.2, "beta": 119.33, "gamma": 89.87}, "sites": [["Sr", "2i", 0.246, 0.7433, 0.4983], ["Zr", "1a", 0, 0, 0], ["W", "1e", 0.5, 0.5, 0], ["O", "2i", 0.2035, 0.304, 0.9978], ["O", "2i", 0.2258, 0.2708, 0.4983], ["O", "2i", 0.3234, 0.8132, 0.0381]], "relaxed_in": "r²SCAN+U (U = 3 eV on W)", "starting_structure": "a calculated one from the Alexandria database"}, "ground_state": {"method": "r²SCAN+U", "program": "dft", "energy_above_hull_meV_per_atom": 48, "magnetic_order": "antiferromagnetic"}, "notes_on_the_results": {"notes": ["The magnetic cell is twice as large as the crystal's primitive cell. That folds the bands, so the next band can be the same one, brought from another wavevector.", "The remaining notes are on the crystal's structure and ground state.", "The lowest calculated mixture of competing phases rests on the fitted energy of W, with which that metal's compounds are usually off by 0.1 eV for each of its atoms, and seldom by over 0.3. Alloys and other metal-rich compounds of W are left out in r²SCAN+U, and one of them might lower the mixture."], "on_the_method": {"known_error": "We have no test on magnets or on bands as narrow as its holes', whose masses depend strongly on the functional and the U, and whose real carriers often hop as small polarons."}}, "run_times": {"this_property": ["r²SCAN+U single point with band energies, 5 runs (20 atoms, 150 k-points, spin-polarised): from 35 s (bands at 98 k-points) to 92 s (bands at 320 k-points) on 16 vCPUs (AMD EPYC), summing to 4.2 min.", "BoltzTraP2, band interpolation and Boltzmann transport (20 atoms, 6 bands, 634 irreducible k-points): 8 s on 4 vCPUs (AMD EPYC).", "Together these used 69 vCPU-minutes."]}}